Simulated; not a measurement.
{"formula": "InMoSbO6", "space_group": "P4_2nm", "property": "band gap", "method": {"name": "HSE06, without phonons or spin–orbit coupling", "program": "dft", "known_error": "In our one test on a magnet of a 4d or 5d metal HSE06's gap was about 2 eV wider than the measured one, and in 44 magnetic insulators of 3d metals it missed by 0.7 eV on average."}, "notes": ["Whether the gap is direct is judged in the zone of the magnetic cell, which is twice as large as the crystal's primitive cell and folds its bands.", "Spin–orbit coupling, which is left out, may change this gap.", "The remaining notes are on the crystal's structure and ground state.", "r²SCAN can choose the wrong magnetic order, or give one to a crystal that really has none."], "caution": "Some of these results are doubtful; see the notes after them.", "values": {"band_gap_eV": 1.9, "gap_type": "indirect", "least_direct_gap_eV": 2.03, "band_gap_with_spin_orbit_eV": null}, "measured": ["Measured on InSbMoO6 (orthorhombic layered van der Waals oxide, P21212): band gap 2.9 eV (powder, UV-vis-NIR diffuse reflectance)."], "structure": {"cell": {"a": 4.741, "c": 9.609}, "sites": [["In", "2a", 0, 0, 0], ["Mo", "2a", 0, 0, 0.3323], ["Sb", "2a", 0, 0, 0.6665], ["O", "4c", 0.1843, 0.1843, 0.5017], ["O", "4c", 0.2004, 0.2004, 0.8227], ["O", "4c", 0.2033, 0.2033, 0.1733]], "relaxed_in": "r²SCAN", "starting_structure": "a calculated one from the Alexandria database"}, "ground_state": {"method": "r²SCAN", "program": "dft", "energy_above_hull_meV_per_atom": 65, "band_gap_eV": 0.54, "band_gap_with_spin_orbit_eV": 0.54, "magnetic_order": "antiferromagnetic"}, "notes_on_the_results": {"notes": ["HSE06 can hold up moments and open a false gap in a compound of a 4d or 5d metal that is really a metal, as many ruthenates and molybdates are.", "HSE06 with spin–orbit coupling isn't set up here for magnets. The change that the coupling makes in r²SCAN would leave a gap of 1.90 eV, but what it does to this partly filled shell there needn't hold in HSE06.", "The remaining notes are on the crystal's structure and ground state.", "In its magnetic order, a distortion strains the crystal by up to 0.6% and shifts atoms by up to 0.03 Å, which is averaged out in the structure that is given."]}, "run_times": {"this_property": ["HSE06 single point with band energies (36 atoms, 20 k-points, bands at 6 k-points, spin-polarised): 4.1 min on 16 vCPUs (AMD EPYC)."]}}